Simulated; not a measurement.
{"formula": "BaAgCoF6", "space_group": "P1", "property": "Bader charges", "method": {"name": "r²SCAN+U (U = 2.3 eV on Co), with Bader's analysis of the density", "program": "our DFT code", "known_error": "In our tests on over 100 crystals, our DFT code's and VASP's mean charges of an element differed by 0.01 e in the median, and by about 0.3 e at most, in perchlorates, where our DFT code's match a calculation with all the electrons."}, "notes": ["A Bader charge is not an oxidation state: in a salt it's usually smaller, and in an alloy it also counts how the atoms share the space.", "Our own script averages the atoms' charges, and gives any maximum of the density on a bond between two like atoms of a non-metal or metalloid to those atoms.", "The remaining notes are on the crystal's structure and ground state.", "In our tests on five chlorides and bromides, the gap in r²SCAN with a U was up to 1.5 eV too narrow. We have tested no fluoride, whose gap may be several eV too narrow.", "r²SCAN+U can choose the wrong magnetic order, or give one to a crystal that really has none.", "With a U, an order of the d orbitals can distort a crystal far more than it really does."], "caution": "The crystal's structure or ground state is in some doubt; see the notes after the results.", "structure": {"cell": {"a": 4.513, "b": 5.594, "c": 5.594, "alpha": 61.21, "beta": 89.8, "gamma": 89.51}, "sites": [["Ag", "1a", 0, 0, 0], ["Ba", "1a", 0.53, 0.6694, 0.6748], ["Co", "1a", 0.2258, 0.3326, 0.3377], ["F", "1a", 0.0101, 0.9944, 0.545], ["F", "1a", 0.0118, 0.4475, 0.9959], ["F", "1a", 0.4558, 0.6684, 0.1509], ["F", "1a", 0.4593, 0.1963, 0.6709], ["F", "1a", 0.4742, 0.1533, 0.2071], ["F", "1a", 0.9977, 0.5378, 0.4512]], "relaxed_in": "r²SCAN+U (U = 2.3 eV on Co)", "starting_structure": "a calculated one from the Alexandria database"}, "values": {"mean_charges_e": {"Ag": 0.82, "Ba": 1.75, "Co": 1.97, "F": -0.76}, "mean_basin_volumes_Å3": {"Ag": 18.8, "Ba": 21.8, "Co": 7.2, "F": 12.7}}, "ground_state": {"method": "r²SCAN+U", "program": "our DFT code", "energy_above_hull_meV_per_atom": 20, "magnetic_order": "antiferromagnetic"}, "notes_on_the_results": {"notes": ["The remaining notes are on the crystal's structure and ground state.", "The crystal's relaxation began in space group P312 with 9 atoms in the primitive cell, and didn't keep that symmetry.", "Against the structure on which the magnetic orders were first compared, the lowest one's relaxation strains the crystal by up to 1.3% and shifts atoms by up to 0.84 Å."]}, "run_times": {"this_property": ["Our DFT code, r²SCAN+U single point with Bader charges (18 atoms, 160 k-points, spin-polarised): 2.0 min on 16 vCPUs (AMD EPYC)."]}}